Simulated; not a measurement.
{"film": "amorphous In–Ga–Zn oxide (In:Ga:Zn = 2:1:1)", "defect": "one Cl in place of an O", "series": "Cl atoms in place of O in amorphous In–Ga–Zn oxide (In:Ga:Zn = 2:1:1), from site to site", "method": "Plane-wave PAW DFT in our DFT code, at the one k-point (¼, ¼, ¼) and at the film's own fixed lattice. r²SCAN found the structures, with the middle of a smooth cutoff at 330 eV in the searches and then at 540 eV. HSE06, DD-PBE0 and HISS are single points at those structures, at 510 eV. DD-PBE0 has 1/ε∞ = 0.267 of exact exchange, by the film's calculated ε∞, and HISS is a double range-separated hybrid. An even number of electrons was relaxed without spin, and then tested for a lower magnetic state in r²SCAN, but not in the hybrids. \"HSE06, relaxed\" is no single point, but has each structure converged again in HSE06. At each charge DFT relaxed starting structures about the site. Where a first round of those gave a form of the wanted sort, with an even number of electrons, a learned potential proposed more. The lowest form of that sort was taken, which needn't be the lowest in the cell. Where hops were searched, it then settled, step by step, into any lower minimum that it reaches with its charge kept, either over less than 0.2 eV or, if that minimum is no hop away, by a way no higher than its lowest hop. The film wasn't annealed about it. At +1 it's the ion Cl⁻ at the chosen O's site, or within 2.5 Å of it. At −1, r²SCAN searched for a form that traps two further electrons on metals, of which one lies within 4.2 Å of that site or of the ion. Where there is none, or the level (+1/−1) lies over the conduction edge, it's a shallow donor as far as this search shows, and any such trap is at most metastable. Its starts had the ion at or beside its site, so that form and level are for an ion that has had no time to diffuse away. Parting into a neutral vacancy and a distant ion is often lower, and is estimated apart, where both were calculated. That adds the vacancy's formation energy to that of the added ion that is its cell's lowest in r²SCAN, with no interaction or barrier. Charge 0 wasn't searched, since all three traps of one electron that we tested gave it to the band in a larger cell. A formation energy has the Fermi level at the same method's conduction edge, counts Cl from ½Cl₂ and O from ½O₂ at rest, and has Kumagai and Oba's correction for a charge's images. A level (q/q′) is the Fermi level at which those charges' lowest forms tie. Unless they say otherwise, levels are counted from the same method's conduction edge in the perfect cell, with its atoms at rest, so a positive one is in the band. The valence edge is that cell's highest filled level, and a level under it means that the holes would rather be in the band. Two charges' forms may lie at different places, and what is calculated from both then includes the energy of that move. The edges are from a 2×2×2 mesh through Γ. Electrons that spread over more than a quarter of the atoms are the band's, and give no value. Atoms' charges and spins, lengths and harmonic wavenumbers are r²SCAN's, the last with all but the defect's own atoms held. A free energy adds the ideal gases, those atoms' modes and an O₂'s spin states, less the chosen O's three modes for each O of the film that those atoms include or replace, and no other change in the film's vibrations or edges. To see whether the glass itself had relaxed, each of r²SCAN's forms was undone and relaxed, which can miss a gain. A form one hop away wasn't, and may include one. It's the end of a hop that was recorded, and others may end lower. In, Ga and Zn count as bonded to O, F or N within 2.65, 2.35 and 2.5 Å, and to Cl within 0.35 more. Two anions are bonded within 2.1 Å, or 2.3 with Cl. A metal's count of O leaves out an added O₂. Its bond to O is broken or made if it passes that length by 0.15 Å on both sides. Coordinates are in Å from the middle of the defect's anions, or from the O that has most of a lone hole, as are a form's distances to the chosen site and to other forms. The film's change leaves out any atom that is added or taken out, with its bonds.", "film's_making": "The film is modelled by 8 cubic, periodic and stoichiometric cells of 171 atoms, with no surface and no hydrogen of their own. A learned potential cooled each from a melt, at 10 K/ps from 1,900 to 700 K, at no pressure. r²SCAN relaxed the cells to zero pressure, though a cube keeps a shear stress of about 1 GPa, and aged them: it put a vacancy (neutral, and +2) or a proton at each O, or a hydride beside each metal atom, relaxed, undid that and relaxed again, and kept any form that was over 0.04 eV lower with no O–O or metal–metal bond. A wider search can still find lower ones. A sputtered or ALD film isn't made so, and its structure may differ.", "known_errors": "At 30 sites of ten such defects in three compositions, r²SCAN's search was repeated with up to twice the starts and other random shakes. Of their 55 forms, 51 kept their energy within 0.05 eV. The other four differed by 0.3 to 0.5 eV (20 to 35% of r²SCAN's mean gap), two each way, so a search can miss a lower form. The two that fell were among the five traps beside F or Cl, so the level (+1/−1) may well be too high, there by 0.15 eV. In cells four times as large, relaxed again in r²SCAN at the lower cutoff and with no new search, 55 formation energies moved by 0.13 eV, and 39 levels by 0.12 (root mean squares; both about 9% of that gap). Those of charged added O, of two holes and of two trapped electrons moved by up to 0.5. At the same structures, 16 r²SCAN levels differed in VASP by 0.04 eV, and 47 formation energies by 0.08 (root mean squares; 3 and 6% of that gap). At 15 sites this defect's formation energy at +1 was higher there, by 0.13 eV (9%) on average, for a reason that we haven't traced. From each method's conduction edge, 27 two-electron levels of added O, and of N, F or Cl in an O's place, lay on average 0.60 eV higher in r²SCAN than in the RPA with G₀W₀'s edge, and 0.42 higher in HSE06 (20 and 14% of G₀W₀'s gap). DD-PBE0's and HISS's differed from the RPA's by 2 and 4% of it (root mean squares).", "lab_check": "No energy or level of this defect in an amorphous film was compared with a measurement, so those and their trends with composition are unchecked. In crystals, the enthalpies of making ZnCl₂, GaCl₃ and InCl₃ from their metals' oxides and Cl₂, with O₂ given off, were compared with measured ones, at 298 K and with r²SCAN's harmonic modes. HSE06's were 0.06 eV off for each Cl (a root mean square; 25% of these small enthalpies), within our bar of 0.2 eV, r²SCAN's 28%, DD-PBE0's 24% and HISS's 9%. HSE06's changes between metals were off by 12% of the measured changes, within our bar of 50%. None has dispersion, which would lower these open crystals, so errors may cancel there. HSE06's gap of amorphous InGaZnO₄ is 21% under measured ones, and DD-PBE0's and HISS's are 8 to 9% over.", "cell": {"atoms": "In36 Ga18 Zn18 O99", "side_Å": 13.0, "film's_density_g/cm³": 6.1}, "site": "cell 6, site 131 (In3), an O that was chosen at random, apart from its cell's others", "that_O_in_the_perfect_film": {"its_metals_(and_how_many_O_each_has)": "In at 2.02 Å (5 O), In at 2.06 Å (6 O), In at 2.12 Å (6 O)", "Bader_charge_e": -1.26, "electron's_potential_energy_over_the_mean_at_O_eV": 0.19, "atoms_within_3.5_Å_of_it_xyz": "O 0.00 0.00 0.00; In -1.65 -1.02 -0.56; In 0.19 2.01 -0.36; In 0.26 -0.32 2.08; O 1.31 1.70 1.52; O -0.16 -2.66 -0.59; O -1.61 -1.60 1.54; In 1.77 -2.45 0.23; O 2.19 -1.12 1.78; O -1.70 2.09 -1.47; O 1.54 1.72 -2.15; O 2.03 -1.75 -1.83; O -1.13 2.82 1.23; Ga 0.29 -2.29 -2.47; O -1.61 -1.67 -2.58"}, "cell's_gap_eV": {"r²SCAN": 1.04, "HSE06": 2.12, "DD-PBE0": 2.97, "HISS": 3.05, "HSE06, relaxed": 2.19}, "calculated_static_permittivity_in_the_correction": 13.8, "charges": [{"charge": "+1", "starting_structures": "26", "it_is": "a chloride ion", "its_anions": [{"atom": "Cl", "its_metals_(and_how_many_O_each_has)": "In at 2.46 Å (5 O), In at 2.49 Å (5 O)", "Bader_charge_e": -0.66}], "from_the_chosen_site_Å": 0.81, "film's_change": {"furthest_move": "In by 1.04 Å", "move_over_0.5_Å": "2 In, 5 O, 2 Zn and 1 Ga", "bonds_broken": "5 In–O and 2 Zn–O", "bonds_made": "5 In–O and 2 Zn–O"}, "atoms_within_3.5_Å_xyz": "Cl 0.00 0.00 0.00; In -0.09 2.42 0.41; In -2.03 -1.41 0.33; O -0.28 -2.69 0.28; O 1.42 2.14 -1.10; Ga 0.12 -2.27 -1.69; O 1.88 -1.84 -1.10; O 0.78 1.68 2.28; In 0.00 -0.26 3.02; O -1.90 2.29 -0.71; In 2.71 0.52 -1.37; O -1.84 -1.75 -1.76; O -1.87 -0.80 2.33; In 1.69 -2.40 1.01; O 1.90 -1.00 2.51; O -0.85 0.88 -3.16", "its_own_atoms'_wavenumbers_cm⁻¹": [355, 218, 134], "formation_energy_eV": {"r²SCAN": 1.58, "HSE06": 1.73, "DD-PBE0": 2.08, "HISS": 2.11, "HSE06, relaxed": 1.76}, "of_which_the_images'_correction_in_r²SCAN_eV": 0.11, "to_add_for_a_free_energy_eV": {"against": "1 bar of Cl₂ and 0.2 bar of O₂"}}, {"charge": "−1", "starting_structures": "45, of which 33 shared their charge with a band, or had no bond to hold it", "it_is": "a chloride ion, with two electrons trapped near it", "its_anions": [{"atom": "Cl", "its_metals_(and_how_many_O_each_has)": "In at 2.61 Å (5 O), In at 2.70 Å (5 O), In at 2.76 Å (5 O), In at 2.92 Å (4 O), In at 2.96 Å (6 O)", "Bader_charge_e": -0.7}], "trapped_electrons": {"of_the_highest_filled_level": "In with 4 O has 22% (and gains 0.64 e), In with 4 O has 15% (and gains 0.47 e)", "closest_of_those_metals": "In–In at 2.87 Å, against 3.56 in the perfect film"}, "from_the_chosen_site_Å": 2.82, "film's_change": {"furthest_move": "O by 0.82 Å", "move_over_0.5_Å": "2 O", "bonds_broken": "1 In–O", "bonds_made": "1 Ga–O"}, "atoms_within_3.5_Å_xyz": "Cl 0.00 0.00 0.00; In -0.77 2.37 0.77; In 2.23 -1.42 0.51; O 0.55 -2.66 -0.23; In -0.86 -2.26 1.34; O -1.88 1.89 -1.04; O -0.76 -0.69 2.72; O 0.83 2.72 -0.61; In 0.60 -1.64 -2.33; In -2.72 -0.15 -1.16; O 3.01 0.56 -0.34; O -2.74 -1.09 0.93; O 0.77 2.02 2.25; O -1.54 -1.66 -2.29; In 2.18 0.76 -2.39; In 2.33 2.26 0.88; Ga -2.40 0.08 2.40; O 2.41 -0.60 2.39", "its_own_atoms'_wavenumbers_cm⁻¹": [296, 200, 181], "trapped_electrons'_Kohn–Sham_level_from_the_conduction_edge_eV": {"r²SCAN": -0.27, "HSE06": -0.81, "DD-PBE0": -1.58, "HISS": -1.31, "HSE06, relaxed": -0.91}, "formation_energy_eV": {"r²SCAN": 2.74, "HSE06": 2.67, "DD-PBE0": 2.31, "HISS": 2.58, "HSE06, relaxed": 2.59}, "of_which_the_images'_correction_in_r²SCAN_eV": 0.08, "to_add_for_a_free_energy_eV": {"against": "1 bar of Cl₂ and 0.2 bar of O₂"}}], "between_the_charges'_forms_in_r²SCAN_Å": {"+1 and −1": 3.5}, "levels_from_the_conduction_edge_eV": {"(+1/−1)": {"r²SCAN": 0.58, "HSE06": 0.47, "DD-PBE0": 0.12, "HISS": 0.24, "HSE06, relaxed": 0.42}}, "stablest_of_these_charges_at_the_conduction_edge,_before_any_hop": {"r²SCAN": "+1", "HSE06": "+1", "DD-PBE0": "+1", "HISS": "+1", "HSE06, relaxed": "+1"}, "those_methods_agree_on_it": true, "formation_energy_of_this_site's_bare_vacancy,_before_any_settling_elsewhere,_by_charge_eV": {"+2": {"r²SCAN": 2.89, "HSE06": 3.01, "DD-PBE0": 3.77, "HISS": 4.01, "HSE06, relaxed": 3.08}, "0": {"r²SCAN": 2.71, "HSE06": 2.5, "DD-PBE0": 2.55, "HISS": 2.95, "HSE06, relaxed": 2.5}}, "energy_of_filling_it_from_½Cl₂,_with_electrons_at_the_conduction_edge_eV": {"from charge 0 to +1": {"r²SCAN": -1.13, "HSE06": -0.77, "DD-PBE0": -0.47, "HISS": -0.84, "HSE06, relaxed": -0.74}, "from charge +2 to +1": {"r²SCAN": -1.31, "HSE06": -1.28, "DD-PBE0": -1.7, "HISS": -1.9, "HSE06, relaxed": -1.32}}, "if_it_parts_into_that_vacancy_and_a_distant_ion": {"added_ions_compared_in_this_cell": 1, "formation_energy_of_the_lowest_at_−1_eV": {"r²SCAN": -0.27, "HSE06": -0.11, "DD-PBE0": -0.53, "HISS": -0.66, "HSE06, relaxed": -0.15}, "its_sum_with_the_neutral_vacancy's_eV": {"r²SCAN": 2.44, "HSE06": 2.39, "DD-PBE0": 2.02, "HISS": 2.29, "HSE06, relaxed": 2.36}, "that_sum_over_the_searched_form_at_−1_eV": {"r²SCAN": -0.3, "HSE06": -0.28, "DD-PBE0": -0.29, "HISS": -0.29, "HSE06, relaxed": -0.23}, "level_(+1/−1)_with_that_sum,_from_the_conduction_edge_eV": {"r²SCAN": 0.43, "HSE06": 0.33, "DD-PBE0": -0.03, "HISS": 0.09, "HSE06, relaxed": 0.3}}, "notes": ["At charge +1, this is the form into which it settled while its hops were searched, 0.07 eV under the first search's lowest in r²SCAN. ", "At charge −1 the ion lies 2.8 Å from its site, so that form may be better seen as an added ion near a neutral vacancy.", "At charge −1, in r²SCAN, the highest filled level lies over the conduction edge or within 0.3 eV of it, so in a larger cell the band may take its electrons.", "In r²SCAN, HSE06, DD-PBE0, HISS and relaxed HSE06 it's a shallow donor here, unless the ion can leave its site behind, and this form at −1 is at most metastable."], "note_on_the_runs": "A run of rough relaxations has up to four, with the time of all and the steps of the longest.", "run_times": ["rough r²SCAN relaxations of a search, in our DFT code, 37 runs (171 atoms): 85 to 1,968 s each on 4 vCPUs (AMD EPYC, Intel Xeon).", "relaxations with a learned potential, and not DFT (171 atoms): 7 s on one shared H100.", "r²SCAN relaxation and single point, in our DFT code, 6 runs (171 atoms): 231 to 586 s each on 8 vCPUs (AMD EPYC, Intel Xeon).", "single points in HSE06, DD-PBE0, HISS, with the search for lower states, in our DFT code, 3 runs (171 atoms): 43 to 49 s each on one H100.", "HSE06 relaxation and single point, in our DFT code, 3 runs (171 atoms): 25 to 30 s each on one H100.", "r²SCAN force constants by finite differences, in our DFT code, 4 runs (171 atoms): 218 to 684 s each on 8 vCPUs (AMD EPYC, Intel Xeon).", "the molecule Cl₂ in each method, with its modes, in our DFT code (2 atoms): 168 s on 8 vCPUs (AMD EPYC).", "the molecule O₂ in each method, in our DFT code (2 atoms): 291 s on 8 vCPUs (AMD EPYC).", "rough r²SCAN relaxations of a search, in our DFT code (171 atoms): 40 s on 8 vCPUs (AMD EPYC).", "single points in HSE06, DD-PBE0, HISS, with the search for lower states, in our DFT code (171 atoms): 41 s on one H200.", "HSE06 relaxation and single point, in our DFT code (171 atoms): 22 s on one H200.", "single points in r²SCAN, HSE06, DD-PBE0, HISS, with the search for lower states, in our DFT code (171 atoms): 135 s on one H200.", "single points in HSE06, with the search for lower states, in our DFT code (171 atoms): 36 s on one H200."]}